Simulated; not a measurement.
{"pair": "O–Bi", "atomic_numbers": [8, 83], "series": ["Short-range repulsion between O and another atom", "Short-range repulsion between Bi and another atom"], "about": "The energy of two neutral atoms as they're pushed together, over that of the separate atoms in the same method. It sets how an ion scatters and slows in plasma etching, sputtering and implantation. Each value is that of the lowest electronic state found with the nuclei at rest. A real collision can be too fast to stay in that state, and can eject electrons, and in a solid the neighbours change the last few eV.", "method": "All-electron calculations in PySCF, spin-unrestricted, with scalar relativity (spin-free X2C), Gaussian nuclei, density fitting and no spin–orbit coupling. The basis is Dyall's uncontracted all-electron triple-zeta one, to which we added even-tempered diffuse functions, and d and f functions in its gaps. It has no counterpoise correction. Of the functionals, r²SCAN is the main one, and only ωB97M-V has a term for dispersion.", "search": "At each distance r²SCAN searched the spins and the numbers of filled σ, π, δ and φ orbitals, in the like double-zeta basis, with real orbitals and the symmetry C2v. It moved one electron at a time, tried the neighbouring distances' configurations and orbitals, and tried opposite spins on the two atoms. The other methods ranked up to twelve of its configurations within 2 eV of its lowest, in that basis. Its own lowest few and each of theirs were then run in the triple-zeta basis, where each method gives its lowest. They all start from r²SCAN's orbitals, so they can miss a state that it puts higher or lacks, as where Hartree–Fock would part the two spins further, or slide into another of the same symmetry. No solution's stability was tested, so one may be a saddle point, and too high. For each free atom, up to eight within 2 eV were run in every method. A d-block atom was also run from every high-spin filling of its s and d orbitals, and of their hybrids. Under about 100 eV, Hartree–Fock then made a like search of its own for the pair, and gives the lower of its two results. MP2 and CCSD(T) weren't run on that search's states.", "correlated_methods": "CCSD(T) is unrestricted MP2 in the triple-zeta basis, plus the difference between CCSD(T) and MP2 in the double-zeta one, without its highest empty orbitals. For the pair it's the lowest over the configurations that are lowest in r²SCAN, ωB97M-V or MP2. A run with an amplitude over 0.6 has broken down, and isn't counted, for the pair or for an atom. CCSD(T) also needs the same Hartree–Fock determinant in both bases. So under 100 eV it isn't given where a jump in the difference between their MP2 correlation energies suggests otherwise, as at about 0.2% of points. MP2 and CCSD(T) correlate the outer 27 of the 91 electrons, and are given only at distances where a gap still lies between those and the rest. In MP2 tests of four heavy pairs that freeze shallow shells, that raised the repulsion by up to 4% at 20 to 110 eV, and by up to 16% at a few eV.", "formulas": "ZBL, Kr–C and Molière aren't calculations of this pair. They're the general screened Coulomb formulas that simulators of sputtering and implantation use, with the last two on Firsov's screening length, as in SDTrimSP's manual (Mutzke et al., report IPP 2019-02).", "numerical_checks": "A sample of 89 pairs was searched again, about twice as widely. Atoms with open d shells are the hardest to search, and there is one such atom in 39 of those pairs, and two in 14. Of the sample's 1845 distances, the second search was over 0.05 eV lower at 5 (at worst by 0.08 eV, for Mg–La at 2.2 Å, or 4% of its energy of 2.11 eV), and the first at 4 (at worst by 0.12 eV, for Br–Zr at 2 Å, or 7.1% of its energy of -1.67 eV). At 24 test geometries of 12 pairs, a much finer grid, exact integrals on the same density, and dropping fewer nearly dependent functions each moved r²SCAN's repulsion by at most 0.004 eV, and at most 0.7%.", "lab_check": "This sort of pair hasn't been checked against measurements, which we have only for pairs of noble gases. Pairs of noble gases missed our check against 26 curves of 14 pairs, which were fitted to the scattering of fast beams between 1954 and 1974, and mostly come from one review (Leonas, Sov. Phys. Usp. 15, 266 (1973)). At the middles of those curves, from 0.4 to 78 eV, r²SCAN's closest approach is off by a mean 5.4% (the mark was 5%, the signed mean is +3.7% and the worst 13%), CCSD(T)'s by 5.4% and the ZBL formula's by 9.7%. In its changes between pairs, of a mean 0.61 Å, r²SCAN is off by 21% (the mark was a third), with the right sign in 219 of the 222 over 0.1 Å.", "doubts": ["All the methods lack spin–orbit coupling, which is strong in Bi. In rough tests of six pairs with W, Pt, Pb or Bi (smeared r²SCAN without spin, in the double-zeta basis), it raised the repulsion by 8 to 48% at 2 to 5 eV, and moved it by up to 5% near 35 eV, and by at most 0.6% over 200 eV. So the last few eV are probably too low, and the free atom's spin needn't be the real one's."], "free_atoms_in_r²SCAN": {"O": {"spin": 2, "highest_filled_level_eV": -7.9}, "Bi": {"spin": 3, "highest_filled_level_eV": -5.56}}, "energies_eV": [{"distance_Å": 0.2, "r²SCAN": 10445.7, "LDA": 10432.7, "PBE0": 10442.9, "ωB97M-V": 10445.4, "Hartree–Fock": 10450.6, "ZBL": 11448.8, "Kr–C": 10609.0, "Molière": 10381.0}, {"distance_Å": 0.25, "r²SCAN": 6499.6, "LDA": 6487.3, "PBE0": 6498.1, "ωB97M-V": 6500.6, "Hartree–Fock": 6509.1, "ZBL": 7019.0, "Kr–C": 6497.2, "Molière": 6542.4}, {"distance_Å": 0.3, "r²SCAN": 4208.5, "LDA": 4198.8, "PBE0": 4207.1, "ωB97M-V": 4209.0, "Hartree–Fock": 4214.7, "MP2": 4210.0, "ZBL": 4557.6, "Kr–C": 4213.5, "Molière": 4406.1}, {"distance_Å": 0.35, "r²SCAN": 2847.0, "LDA": 2838.3, "PBE0": 2845.9, "ωB97M-V": 2847.4, "Hartree–Fock": 2852.9, "MP2": 2848.1, "CCSD(T)": 2848.8, "ZBL": 3088.5, "Kr–C": 2846.5, "Molière": 3104.4}, {"distance_Å": 0.4, "r²SCAN": 2002.8, "LDA": 1994.8, "PBE0": 2001.9, "ωB97M-V": 2003.3, "Hartree–Fock": 2008.7, "MP2": 2004.1, "CCSD(T)": 2004.7, "ZBL": 2164.0, "Kr–C": 1984.3, "Molière": 2257.4}, {"distance_Å": 0.45, "r²SCAN": 1448.2, "LDA": 1440.9, "PBE0": 1447.4, "ωB97M-V": 1448.9, "Hartree–Fock": 1453.9, "MP2": 1449.8, "CCSD(T)": 1450.3, "ZBL": 1557.5, "Kr–C": 1418.6, "Molière": 1679.1}, {"distance_Å": 0.5, "r²SCAN": 1065.3, "LDA": 1058.5, "PBE0": 1064.5, "ωB97M-V": 1065.9, "Hartree–Fock": 1070.7, "MP2": 1066.8, "CCSD(T)": 1067.3, "ZBL": 1145.9, "Kr–C": 1035.6, "Molière": 1269.9}, {"distance_Å": 0.6, "r²SCAN": 597.7, "LDA": 592.0, "PBE0": 596.9, "ωB97M-V": 598.2, "Hartree–Fock": 602.4, "MP2": 598.8, "CCSD(T)": 599.2, "ZBL": 653.2, "Kr–C": 580.5, "Molière": 752.5}, {"distance_Å": 0.7, "r²SCAN": 350.6, "LDA": 345.5, "PBE0": 349.9, "ωB97M-V": 350.9, "Hartree–Fock": 355.3, "MP2": 351.5, "CCSD(T)": 352.0, "ZBL": 392.3, "Kr–C": 342.8, "Molière": 460.5}, {"distance_Å": 0.8, "r²SCAN": 213.3, "LDA": 209.0, "PBE0": 212.7, "ωB97M-V": 213.5, "Hartree–Fock": 217.9, "MP2": 213.9, "CCSD(T)": 214.4, "ZBL": 244.9, "Kr–C": 210.5, "Molière": 288.1}, {"distance_Å": 0.9, "r²SCAN": 133.4, "LDA": 129.8, "PBE0": 133.0, "ωB97M-V": 133.8, "Hartree–Fock": 137.5, "MP2": 133.8, "CCSD(T)": 134.4, "ZBL": 157.5, "Kr–C": 133.1, "Molière": 183.2}, {"distance_Å": 1.0, "r²SCAN": 83.55, "LDA": 80.45, "PBE0": 83.31, "ωB97M-V": 83.95, "Hartree–Fock": 87.64, "MP2": 83.72, "CCSD(T)": 84.38, "ZBL": 103.9, "Kr–C": 86.03, "Molière": 118.0}, {"distance_Å": 1.1, "r²SCAN": 51.63, "LDA": 48.5, "PBE0": 51.26, "ωB97M-V": 51.56, "Hartree–Fock": 55.71, "MP2": 51.3, "CCSD(T)": 51.95, "ZBL": 69.91, "Kr–C": 56.55, "Molière": 76.78}, {"distance_Å": 1.2, "r²SCAN": 30.0, "LDA": 27.28, "PBE0": 29.75, "ωB97M-V": 29.91, "Hartree–Fock": 33.81, "MP2": 29.65, "CCSD(T)": 30.21, "ZBL": 47.93, "Kr–C": 37.65, "Molière": 50.37}, {"distance_Å": 1.3, "r²SCAN": 16.16, "LDA": 13.76, "PBE0": 16.01, "ωB97M-V": 16.06, "Hartree–Fock": 19.77, "MP2": 15.83, "CCSD(T)": 16.31, "ZBL": 33.41, "Kr–C": 25.32, "Molière": 33.28}, {"distance_Å": 1.4, "r²SCAN": 7.494, "LDA": 5.313, "PBE0": 7.421, "ωB97M-V": 7.406, "Hartree–Fock": 11.03, "MP2": 7.174, "CCSD(T)": 7.618, "ZBL": 23.64, "Kr–C": 17.17, "Molière": 22.12}, {"distance_Å": 1.5, "r²SCAN": 2.206, "LDA": 0.178, "PBE0": 2.204, "ωB97M-V": 2.147, "Hartree–Fock": 5.774, "MP2": 1.899, "CCSD(T)": 2.324, "ZBL": 16.97, "Kr–C": 11.72, "Molière": 14.77}, {"distance_Å": 1.6, "r²SCAN": -0.892, "LDA": -2.821, "PBE0": -0.83, "ωB97M-V": -0.908, "Hartree–Fock": 2.785, "MP2": -1.201, "CCSD(T)": -0.775, "ZBL": 12.33, "Kr–C": 8.042, "Molière": 9.913}, {"distance_Å": 1.8, "r²SCAN": -3.381, "LDA": -5.211, "PBE0": -3.205, "ωB97M-V": -3.277, "Hartree–Fock": 0.255, "MP2": -3.747, "CCSD(T)": -3.283, "ZBL": 6.745, "Kr–C": 3.837, "Molière": 4.513}], "closest_approach": {"about": "The turning point of a head-on collision with that energy in the centre-of-mass frame, by interpolating each method's energies.", "values": [{"energy_eV": 1, "distance_Å": {"r²SCAN": 1.532, "LDA": 1.48, "PBE0": 1.533, "ωB97M-V": 1.531, "Hartree–Fock": 1.7, "MP2": 1.524, "CCSD(T)": 1.536, "ZBL": 2.524, "Kr–C": 2.173, "Molière": 2.192}, "formulas'_errors_in_%_of_r²SCAN's_distance": {"ZBL": 64.7, "Kr–C": 41.8, "Molière": 43.1}, "of_the_methods_but_Hartree–Fock": {"spread_in_%_of_r²SCAN's_distance": 3.6, "against_ZBL": "all stop the atoms closer together"}}, {"energy_eV": 3, "distance_Å": {"r²SCAN": 1.481, "LDA": 1.439, "PBE0": 1.481, "ωB97M-V": 1.48, "Hartree–Fock": 1.591, "MP2": 1.474, "CCSD(T)": 1.484, "ZBL": 2.091, "Kr–C": 1.867, "Molière": 1.905}, "formulas'_errors_in_%_of_r²SCAN's_distance": {"ZBL": 41.2, "Kr–C": 26.1, "Molière": 28.6}, "of_the_methods_but_Hartree–Fock": {"spread_in_%_of_r²SCAN's_distance": 3.0, "against_ZBL": "all stop the atoms closer together"}}, {"energy_eV": 10, "distance_Å": {"r²SCAN": 1.366, "LDA": 1.339, "PBE0": 1.364, "ωB97M-V": 1.365, "Hartree–Fock": 1.416, "MP2": 1.362, "CCSD(T)": 1.367, "ZBL": 1.668, "Kr–C": 1.542, "Molière": 1.598}, "formulas'_errors_in_%_of_r²SCAN's_distance": {"ZBL": 22.1, "Kr–C": 12.9, "Molière": 17.0}, "of_the_methods_but_Hartree–Fock": {"spread_in_%_of_r²SCAN's_distance": 2.1, "against_ZBL": "all stop the atoms closer together"}}, {"energy_eV": 30, "distance_Å": {"r²SCAN": 1.2, "LDA": 1.184, "PBE0": 1.199, "ωB97M-V": 1.199, "Hartree–Fock": 1.223, "MP2": 1.198, "CCSD(T)": 1.201, "ZBL": 1.331, "Kr–C": 1.257, "Molière": 1.325}, "formulas'_errors_in_%_of_r²SCAN's_distance": {"ZBL": 10.9, "Kr–C": 4.7, "Molière": 10.4}, "of_the_methods_but_Hartree–Fock": {"spread_in_%_of_r²SCAN's_distance": 1.4, "against_ZBL": "all stop the atoms closer together"}}, {"energy_eV": 100, "distance_Å": {"r²SCAN": 0.962, "LDA": 0.955, "PBE0": 0.961, "ωB97M-V": 0.963, "Hartree–Fock": 0.971, "MP2": 0.962, "CCSD(T)": 0.964, "ZBL": 1.009, "Kr–C": 0.965, "Molière": 1.038}, "formulas'_errors_in_%_of_r²SCAN's_distance": {"ZBL": 5.0, "Kr–C": 0.3, "Molière": 8.0}, "of_the_methods_but_Hartree–Fock": {"spread_in_%_of_r²SCAN's_distance": 0.9, "against_ZBL": "all stop the atoms closer together"}}, {"energy_eV": 300, "distance_Å": {"r²SCAN": 0.731, "LDA": 0.727, "PBE0": 0.73, "ωB97M-V": 0.731, "Hartree–Fock": 0.734, "MP2": 0.731, "CCSD(T)": 0.732, "ZBL": 0.756, "Kr–C": 0.727, "Molière": 0.791}, "formulas'_errors_in_%_of_r²SCAN's_distance": {"ZBL": 3.5, "Kr–C": -0.5, "Molière": 8.3}, "of_the_methods_but_Hartree–Fock": {"spread_in_%_of_r²SCAN's_distance": 0.6, "against_ZBL": "all stop the atoms closer together"}}, {"energy_eV": 1000, "distance_Å": {"r²SCAN": 0.511, "LDA": 0.509, "PBE0": 0.51, "ωB97M-V": 0.511, "Hartree–Fock": 0.511, "MP2": 0.511, "CCSD(T)": 0.511, "ZBL": 0.523, "Kr–C": 0.506, "Molière": 0.545}, "formulas'_errors_in_%_of_r²SCAN's_distance": {"ZBL": 2.5, "Kr–C": -0.9, "Molière": 6.7}, "of_the_methods_but_Hartree–Fock": {"spread_in_%_of_r²SCAN's_distance": 0.3, "against_ZBL": "all stop the atoms closer together"}}, {"energy_eV": 3000, "distance_Å": {"r²SCAN": 0.343, "LDA": 0.3426, "PBE0": 0.3429, "ωB97M-V": 0.343, "Hartree–Fock": 0.3432, "MP2": 0.343, "ZBL": 0.3539, "Kr–C": 0.343, "Molière": 0.3552}, "formulas'_errors_in_%_of_r²SCAN's_distance": {"ZBL": 3.2, "Kr–C": 0.0, "Molière": 3.6}, "of_the_methods_but_Hartree–Fock": {"spread_in_%_of_r²SCAN's_distance": 0.1, "against_ZBL": "all stop the atoms closer together"}}]}, "momentum_transfer_cross_section": {"about": "The classical scattering integral of 1 − cos θ over the impact area, at that energy in the centre-of-mass frame, by our own quadrature. A calculated curve counts only where it's positive, so the pair's attraction is left out. The nuclear stopping is the energy that the moving atom loses to one at rest, integrated over the impact area, and so is that area times half its loss in a head-on collision. It's for the elements' mean masses, and leaves out electronic stopping.", "values": [{"energy_eV": 100, "area_Å²": {"r²SCAN": 3.42, "LDA": 3.36, "PBE0": 3.41, "ωB97M-V": 3.42, "Hartree–Fock": 3.48, "MP2": 3.42, "CCSD(T)": 3.43, "ZBL": 3.8, "Kr–C": 3.46, "Molière": 3.95}, "formulas'_errors_in_%_of_r²SCAN's_area": {"ZBL": 11.0, "Kr–C": 1.1, "Molière": 15.4}, "nuclear_stopping": {"O on Bi": {"energy_in_the_laboratory_eV": 108, "eV_Å²": {"r²SCAN": 48.6, "ZBL": 54.0}}, "Bi on O": {"energy_in_the_laboratory_eV": 1406, "eV_Å²": {"r²SCAN": 635.0, "ZBL": 705.0}}}}, {"energy_eV": 300, "area_Å²": {"r²SCAN": 2.06, "LDA": 2.04, "PBE0": 2.06, "ωB97M-V": 2.07, "Hartree–Fock": 2.08, "MP2": 2.07, "CCSD(T)": 2.07, "ZBL": 2.2, "Kr–C": 2.03, "Molière": 2.39}, "formulas'_errors_in_%_of_r²SCAN's_area": {"ZBL": 6.5, "Kr–C": -1.8, "Molière": 15.7}, "nuclear_stopping": {"O on Bi": {"energy_in_the_laboratory_eV": 323, "eV_Å²": {"r²SCAN": 88.1, "ZBL": 93.8}}, "Bi on O": {"energy_in_the_laboratory_eV": 4219, "eV_Å²": {"r²SCAN": 1150.0, "ZBL": 1230.0}}}}, {"energy_eV": 1000, "area_Å²": {"r²SCAN": 1.05, "LDA": 1.04, "PBE0": 1.05, "ωB97M-V": 1.05, "Hartree–Fock": 1.05, "MP2": 1.05, "CCSD(T)": 1.05, "ZBL": 1.1, "Kr–C": 1.02, "Molière": 1.21}, "formulas'_errors_in_%_of_r²SCAN's_area": {"ZBL": 5.0, "Kr–C": -2.2, "Molière": 15.4}, "nuclear_stopping": {"O on Bi": {"energy_in_the_laboratory_eV": 1077, "eV_Å²": {"r²SCAN": 149.0, "ZBL": 157.0}}, "Bi on O": {"energy_in_the_laboratory_eV": 14062, "eV_Å²": {"r²SCAN": 1950.0, "ZBL": 2050.0}}}}, {"energy_eV": 3000, "area_Å²": {"r²SCAN": 0.503, "LDA": 0.501, "PBE0": 0.503, "ωB97M-V": 0.503, "Hartree–Fock": 0.504, "MP2": 0.503, "ZBL": 0.53, "Kr–C": 0.497, "Molière": 0.557}, "formulas'_errors_in_%_of_r²SCAN's_area": {"ZBL": 5.3, "Kr–C": -1.2, "Molière": 10.8}, "nuclear_stopping": {"O on Bi": {"energy_in_the_laboratory_eV": 3230, "eV_Å²": {"r²SCAN": 215.0, "ZBL": 226.0}}, "Bi on O": {"energy_in_the_laboratory_eV": 42186, "eV_Å²": {"r²SCAN": 2800.0, "ZBL": 2950.0}}}}]}, "electronic_states": {"about": "In r²SCAN. The screening is the energy as a share of the bare nuclei's repulsion. The spin is the excess of electrons with one spin over those with the other, or 2S. Where S² is well over S(S + 1), the determinant mixes several spin states, and its spin needn't be the true ground state's. Other methods' spins are given where their lowest configuration's differs. A dipole is positive if the second atom's end is. The next configuration's energy is over the lowest's, and is given only where one that was run lies within 1 eV. It has to differ in its numbers of σ, π, δ or φ electrons, or of doubly filled orbitals.", "values": [{"distance_Å": 0.2, "screening": 0.218, "electrons": "33 σ, 38 π, 16 δ, 4 φ", "spin": 3, "S²": 3.76, "highest_filled_level_eV": -2.81, "dipole_D": 0.86, "next_configuration_eV": 0.69, "starts_tried": 15}, {"distance_Å": 0.25, "screening": 0.17, "electrons": "33 σ, 38 π, 16 δ, 4 φ", "spin": 3, "S²": 3.76, "highest_filled_level_eV": -2.7, "dipole_D": 0.62, "next_configuration_eV": 0.7, "starts_tried": 15}, {"distance_Å": 0.3, "screening": 0.132, "electrons": "33 σ, 38 π, 16 δ, 4 φ", "spin": 3, "S²": 3.76, "highest_filled_level_eV": -2.75, "dipole_D": 0.6, "next_configuration_eV": 0.85, "starts_tried": 16}, {"distance_Å": 0.35, "screening": 0.104, "electrons": "33 σ, 38 π, 16 δ, 4 φ", "spin": 3, "S²": 3.75, "highest_filled_level_eV": -3.26, "dipole_D": 0.64, "starts_tried": 12}, {"distance_Å": 0.4, "screening": 0.0838, "electrons": "33 σ, 38 π, 16 δ, 4 φ", "spin": 3, "S²": 3.76, "highest_filled_level_eV": -3.95, "dipole_D": 0.39, "starts_tried": 11}, {"distance_Å": 0.45, "screening": 0.0682, "electrons": "33 σ, 38 π, 16 δ, 4 φ", "spin": 3, "S²": 3.76, "highest_filled_level_eV": -4.08, "dipole_D": 1.0, "starts_tried": 11}, {"distance_Å": 0.5, "screening": 0.0557, "electrons": "33 σ, 38 π, 16 δ, 4 φ", "spin": 3, "S²": 3.76, "highest_filled_level_eV": -4.07, "dipole_D": 1.87, "starts_tried": 11}, {"distance_Å": 0.6, "screening": 0.0375, "electrons": "33 σ, 38 π, 16 δ, 4 φ", "spin": 3, "S²": 3.76, "highest_filled_level_eV": -3.43, "dipole_D": 2.68, "starts_tried": 12}, {"distance_Å": 0.7, "screening": 0.0257, "electrons": "32 σ, 39 π, 16 δ, 4 φ", "spin": 1, "S²": 0.76, "highest_filled_level_eV": -2.23, "dipole_D": -0.65, "spin_in_other_methods": {"Hartree–Fock": 3}, "next_configuration_eV": 0.22, "starts_tried": 13}, {"distance_Å": 0.8, "screening": 0.0178, "electrons": "32 σ, 39 π, 16 δ, 4 φ", "spin": 1, "S²": 0.76, "highest_filled_level_eV": -2.7, "dipole_D": -0.89, "next_configuration_eV": 0.61, "starts_tried": 11}, {"distance_Å": 0.9, "screening": 0.0126, "electrons": "33 σ, 38 π, 16 δ, 4 φ", "spin": 3, "S²": 3.76, "highest_filled_level_eV": -2.85, "dipole_D": -3.72, "spin_in_other_methods": {"ωB97M-V": 1}, "next_configuration_eV": 0.23, "starts_tried": 14}, {"distance_Å": 1.0, "screening": 0.00874, "electrons": "33 σ, 38 π, 16 δ, 4 φ", "spin": 3, "S²": 3.76, "highest_filled_level_eV": -4.09, "dipole_D": -2.51, "starts_tried": 13}, {"distance_Å": 1.1, "screening": 0.00594, "electrons": "34 σ, 37 π, 16 δ, 4 φ", "spin": 1, "S²": 0.75, "highest_filled_level_eV": -3.74, "dipole_D": -2.48, "spin_in_other_methods": {"Hartree–Fock": 3}, "next_configuration_eV": 0.22, "starts_tried": 12}, {"distance_Å": 1.2, "screening": 0.00377, "electrons": "34 σ, 37 π, 16 δ, 4 φ", "spin": 1, "S²": 0.75, "highest_filled_level_eV": -3.59, "dipole_D": -1.13, "starts_tried": 16}, {"distance_Å": 1.3, "screening": 0.0022, "electrons": "34 σ, 37 π, 16 δ, 4 φ", "spin": 1, "S²": 0.75, "highest_filled_level_eV": -3.6, "dipole_D": -0.05, "starts_tried": 14}, {"distance_Å": 1.4, "screening": 0.0011, "electrons": "34 σ, 37 π, 16 δ, 4 φ", "spin": 1, "S²": 0.75, "highest_filled_level_eV": -3.72, "dipole_D": 0.84, "starts_tried": 12}, {"distance_Å": 1.5, "screening": 0.000346, "electrons": "34 σ, 37 π, 16 δ, 4 φ", "spin": 1, "S²": 0.75, "highest_filled_level_eV": -3.89, "dipole_D": 1.61, "starts_tried": 9}, {"distance_Å": 1.6, "screening": -0.000149, "electrons": "34 σ, 37 π, 16 δ, 4 φ", "spin": 1, "S²": 0.75, "highest_filled_level_eV": -4.09, "dipole_D": 2.27, "starts_tried": 7}, {"distance_Å": 1.8, "screening": -0.000637, "electrons": "34 σ, 37 π, 16 δ, 4 φ", "spin": 1, "S²": 0.76, "highest_filled_level_eV": -4.51, "dipole_D": 3.36, "starts_tried": 16}]}, "convergence_with_the_basis": [{"distance_Å": 0.35, "r²SCAN_eV": {"double_zeta": 2868.0, "triple_zeta": 2847.0, "quadruple_zeta": 2844.9}, "triple_over_quadruple_in_%": 0.1}, {"distance_Å": 0.7, "r²SCAN_eV": {"double_zeta": 358.1, "triple_zeta": 350.6, "quadruple_zeta": 349.3}, "triple_over_quadruple_in_%": 0.4}, {"distance_Å": 1.2, "r²SCAN_eV": {"double_zeta": 30.48, "triple_zeta": 30.0, "quadruple_zeta": 29.94}, "triple_over_quadruple_in_%": 0.2}, {"distance_Å": 1.5, "r²SCAN_eV": {"double_zeta": 2.362, "triple_zeta": 2.206, "quadruple_zeta": 2.179}, "triple_over_quadruple_in_%": 1.3}], "against_VASP": {"about": "How close VASP's PAW files can come. These are other runs than those above: r²SCAN without spin and with Fermi smearing of 0.3 eV, for the pair and its atoms, so that both codes treat spin and occupations alike. The values are free energies. VASP had its PBE-made files, a cubic box of 11 Å and the stated cutoff. Its error is against PySCF with all electrons, and includes those of its frozen cores, its overlapping spheres, its cutoff and its box, and that of PySCF's basis. The box's reached 3.5% in tests with Cs, at 3 eV. VASP's error is given as a percentage only where the all-electron repulsion is over 3 eV. A null is a run that didn't converge or finish, as VASP's may not where its spheres overlap far.", "values": [{"distance_Å": 0.8, "all_electrons_eV": 210.5, "VASP_eV": {"O and Bi at 400 eV": 108.5, "O and Bi_d at 400 eV": 192.8, "O_h_GW and Bi_sv_GW at 900 eV": 233.1}, "error_in_%": {"O and Bi at 400 eV": -48.4, "O and Bi_d at 400 eV": -8.4, "O_h_GW and Bi_sv_GW at 900 eV": 10.7}}, {"distance_Å": 0.9, "all_electrons_eV": 130.8, "VASP_eV": {"O and Bi at 400 eV": 72.29, "O and Bi_d at 400 eV": 120.8, "O_h_GW and Bi_sv_GW at 900 eV": 142.3}, "error_in_%": {"O and Bi at 400 eV": -44.7, "O and Bi_d at 400 eV": -7.6, "O_h_GW and Bi_sv_GW at 900 eV": 8.8}}, {"distance_Å": 1.0, "all_electrons_eV": 81.54, "VASP_eV": {"O and Bi at 400 eV": 47.01, "O and Bi_d at 400 eV": 72.42, "O_h_GW and Bi_sv_GW at 900 eV": 87.39}, "error_in_%": {"O and Bi at 400 eV": -42.3, "O and Bi_d at 400 eV": -11.2, "O_h_GW and Bi_sv_GW at 900 eV": 7.2}}, {"distance_Å": 1.1, "all_electrons_eV": 48.9, "VASP_eV": {"O and Bi at 400 eV": 29.24, "O and Bi_d at 400 eV": 41.33, "O_h_GW and Bi_sv_GW at 900 eV": 52.53}, "error_in_%": {"O and Bi at 400 eV": -40.2, "O and Bi_d at 400 eV": -15.5, "O_h_GW and Bi_sv_GW at 900 eV": 7.4}}, {"distance_Å": 1.2, "all_electrons_eV": 27.29, "VASP_eV": {"O and Bi at 400 eV": 16.77, "O and Bi_d at 400 eV": 22.3, "O_h_GW and Bi_sv_GW at 900 eV": 29.16}, "error_in_%": {"O and Bi at 400 eV": -38.6, "O and Bi_d at 400 eV": -18.3, "O_h_GW and Bi_sv_GW at 900 eV": 6.8}}, {"distance_Å": 1.3, "all_electrons_eV": 13.44, "VASP_eV": {"O and Bi at 400 eV": 8.171, "O and Bi_d at 400 eV": 10.77, "O_h_GW and Bi_sv_GW at 900 eV": 14.1}, "error_in_%": {"O and Bi at 400 eV": -39.2, "O and Bi_d at 400 eV": -19.9, "O_h_GW and Bi_sv_GW at 900 eV": 4.9}}, {"distance_Å": 1.4, "all_electrons_eV": 4.761, "VASP_eV": {"O and Bi at 400 eV": 2.386, "O and Bi_d at 400 eV": 3.636, "O_h_GW and Bi_sv_GW at 900 eV": 4.951}, "error_in_%": {"O and Bi at 400 eV": -49.9, "O and Bi_d at 400 eV": -23.6, "O_h_GW and Bi_sv_GW at 900 eV": 4.0}}, {"distance_Å": 1.5, "all_electrons_eV": -0.537, "VASP_eV": {"O and Bi at 400 eV": -1.398, "O and Bi_d at 400 eV": -0.863, "O_h_GW and Bi_sv_GW at 900 eV": -0.462}}, {"distance_Å": 1.6, "all_electrons_eV": -3.645, "VASP_eV": {"O and Bi at 400 eV": -3.795, "O and Bi_d at 400 eV": -3.662, "O_h_GW and Bi_sv_GW at 900 eV": -3.602}}, {"distance_Å": 1.8, "all_electrons_eV": -6.152, "VASP_eV": {"O and Bi at 400 eV": -5.995, "O and Bi_d at 400 eV": -6.093, "O_h_GW and Bi_sv_GW at 900 eV": -6.142}}, {"distance_Å": 2.0, "all_electrons_eV": -6.287, "VASP_eV": {"O and Bi at 400 eV": -6.226, "O and Bi_d at 400 eV": -6.27, "O_h_GW and Bi_sv_GW at 900 eV": -6.296}}]}, "notes_on_the_results": {"doubts": ["CCSD(T) gave no result at 0.3 Å, as it or its Hartree–Fock run didn't converge, or its frozen orbitals had no gap above them in the smaller basis."]}, "run_times": ["a free atom's levels in PySCF, in r²SCAN and then Hartree–Fock, to choose its frozen core, 2 runs (1 atoms): 2 to 11 s each on 16 vCPUs (AMD EPYC, Intel Xeon).", "all-electron runs of a free atom in PySCF: a search of its configurations in r²SCAN, and then LDA, PBE0, ωB97M-V, Hartree–Fock, MP2 and CCSD(T), 2 runs (1 atoms): 7 to 87 s each on 16 vCPUs (AMD EPYC).", "all-electron runs of the pair at each distance in PySCF: a search of its configurations in r²SCAN, and then LDA, PBE0, ωB97M-V, Hartree–Fock, MP2 and CCSD(T) (2 atoms): 2,457 s on 32 vCPUs (AMD EPYC).", "a search of the pair's configurations, in all-electron Hartree–Fock in PySCF (2 atoms): 575 s on 16 vCPUs (AMD EPYC).", "all-electron r²SCAN single points without spin in PySCF, of the pair and its atoms (2 atoms): 168 s on 16 vCPUs (AMD EPYC)."]}